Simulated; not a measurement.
{"series": "Knocking atoms off Si(111), with one CH₃ on each top Si atom, along the normal", "what_changes": "the kicked atoms", "about": "These values are gathered from the members' own records, and the series may have further members that aren't given here. A pair of members is compared in the methods that have both. The methods disagree on it if two put it in opposite orders, each by more than any stated margin, and it's otherwise too close to tell if one is within that margin. Signs are counted likewise. A percentage is null where the mean size is within the margin. Agreement between methods doesn't show that they're right.", "quantities": [{"quantity": "the least kick that takes it off, in eV", "methods_and_checks": ["Molecular dynamics in r²SCAN in VASP, on few k-points, with each threshold found to within 3%. Where surfaces are compared, each has one site, chosen for its few bonds to the host, and beside a foreign atom if any is. It needn't be the easiest site. A group's atoms all get the same velocity, and the threshold for a recoil of just one of them could be quite different. A sample was searched again in other functionals. Three thresholds in r²SCAN were checked against electron-beam damage. A threshold's largest part is the energy to free an atom, which was checked by 24 elements' cohesive energies, without zero-point or spin–orbit terms. In r²SCAN those are a mean of 0.36 eV (6%) off, and the differences between elements 0.51 eV (25%), of which 94% have the right sign. The three thresholds meet the marks that were set beforehand, but those differences miss theirs, of 20%, so a comparison between elemental solids is rough."], "members": [{"member": "CH₃ from atom 63, with 1 bond to Si", "r²SCAN": 3.59}, {"member": "H from atom 64, with 1 bond to C", "r²SCAN": 5.13}, {"member": "Si from atom 36, with 4 bonds to Si", "r²SCAN": 16.1}, {"member": "Si(CH₃) from atom 45, with 3 bonds to Si", "r²SCAN": 8.56}]}, {"quantity": "the frozen removal energy, in eV", "methods_and_checks": ["In VASP, on few k-points. The energy to take the kicked atoms far away with every atom frozen, theirs and the slab's, as single points on the r²SCAN structure. The slab and the free atoms are each neutral, and each the lowest that a few starting spins led to. The other methods start from r²SCAN's electronic states, and only rVV10 has long-range dispersion. Nothing relaxes, so it's more than a desorption energy. It can't be measured."], "members": [{"member": "CH₃ from atom 63, with 1 bond to Si", "r²SCAN": 3.45, "r²SCAN+rVV10": 3.6, "PBEsol": 3.77, "RPBE": 3.11, "HSE06": 3.53}, {"member": "H from atom 64, with 1 bond to C", "r²SCAN": 4.62, "r²SCAN+rVV10": 4.64, "PBEsol": 4.82, "RPBE": 4.52, "HSE06": 4.71}, {"member": "Si from atom 36, with 4 bonds to Si", "r²SCAN": 9.21, "r²SCAN+rVV10": 9.38, "PBEsol": 9.19, "RPBE": 8.33, "HSE06": 9.45}, {"member": "Si(CH₃) from atom 45, with 3 bonds to Si", "r²SCAN": 6.65, "r²SCAN+rVV10": 6.95, "PBEsol": 6.49, "RPBE": 5.54, "HSE06": 6.71}], "agreement": {"margin": 0.1, "all methods": {"on_each_member's_sign": {"agree": 4, "disagree": 0}, "on_each_pair's_order": {"agree": 6, "disagree": 0}}, "r²SCAN+rVV10 against r²SCAN": {"on_each_member's_sign": {"agree": 4, "disagree": 0}, "on_each_pair's_order": {"agree": 6, "disagree": 0}, "mean_difference": 0.16, "mean_absolute_difference_as_percent_of_the_mean_size": 2.7, "mean_absolute_difference_in_changes_between_members_as_percent_of_their_mean_size": 4.5}, "PBEsol against r²SCAN": {"on_each_member's_sign": {"agree": 4, "disagree": 0}, "on_each_pair's_order": {"agree": 6, "disagree": 0}, "mean_difference": 0.085, "mean_absolute_difference_as_percent_of_the_mean_size": 2.9, "mean_absolute_difference_in_changes_between_members_as_percent_of_their_mean_size": 8.6}, "RPBE against r²SCAN": {"on_each_member's_sign": {"agree": 4, "disagree": 0}, "on_each_pair's_order": {"agree": 6, "disagree": 0}, "mean_difference": -0.608, "mean_absolute_difference_as_percent_of_the_mean_size": 10.2, "mean_absolute_difference_in_changes_between_members_as_percent_of_their_mean_size": 18.5}, "HSE06 against r²SCAN": {"on_each_member's_sign": {"agree": 4, "disagree": 0}, "on_each_pair's_order": {"agree": 6, "disagree": 0}, "mean_difference": 0.117, "mean_absolute_difference_as_percent_of_the_mean_size": 2.0, "mean_absolute_difference_in_changes_between_members_as_percent_of_their_mean_size": 2.8}}}]}